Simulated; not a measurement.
{"formula": "Gd4NCl5", "space_group": "C2/m", "property": "relaxed structure and formation energy", "method": {"name": "r²SCAN", "program": "dft", "known_error": "On oxides and halides in our tests, it missed measured formation enthalpies by 0.07 eV per atom and volumes by 1% on average. Its competing phases and elements may have used any of our builds. Put on one zero, their energies agreed within 0.13 meV per atom in nine of ten, but about one magnetic run in fifty ended in another state."}, "notes": ["A learned potential took the relaxation's first steps, and DFT finished it. No distortion of lower symmetry was looked for, except any that an order of spins or orbitals brings, so the crystal may be unstable against one.", "The hull is built from a list of measured and predicted phases of these elements, in the same method. Most of those were relaxed by a learned potential and then loosely by DFT, which in a few left the potential's cell as it was.", "A label such as Gd1 counts that element's sites, in the structure's order.", "The formation energy is relative to ferromagnetic hcp Gd, N₂ molecules and Cl₂ molecules.", "Our list of phases has no other structure of this formula, so none was compared.", "Its gap is called direct or indirect in the zone of the magnetic cell, which is twice as large as the crystal's primitive cell and folds its bands.", "r²SCAN can choose the wrong magnetic order, or give one to a crystal that really has none."], "caution": "Some of these results are doubtful; see the notes after them.", "values": {"formation_energy_eV_per_atom": -2.135, "energy_above_hull_meV_per_atom": 32, "cohesive_energy_eV_per_atom": 4.87, "band_gap_eV": 0.17, "gap_is_direct": false, "least_direct_gap_eV": 0.32, "density_g_per_cm3": 5.81, "volume_Å3_per_atom": 23.44, "magnetic_order": "antiferromagnetic", "kind_of_order_is_decided_in_this_method": true, "net_moment_μB_per_formula_unit": 0.0, "dimensions_of_bonding": 3, "is_polar": false, "nearest_neighbours_Å": {"Gd–N": 2.36, "Gd–Cl": 2.74}, "neighbours": {"Gd1": "1 N at 2.36 Å, 5 Cl (2 at 2.75, 2 at 2.81 and 1 at 3.00 Å) and 4 Gd (2 at 3.41 and 2 at 3.42 Å) [GdNCl₅ octahedron, angles 79 to 99°]", "Gd2": "2 N at 2.47 Å (97° apart), 4 Cl (1 at 2.74, 1 at 2.82 and 2 at 2.91 Å) and 5 Gd (1 at 3.26, 2 at 3.41 and 2 at 3.42 Å) [GdN₂Cl₄ octahedron, angles 79 to 97°]", "N": "6 Gd (2 at 2.36 and 4 at 2.47 Å)", "Cl1": "4 Gd at 2.91 Å", "Cl2": "4 Gd (2 at 2.81, 1 at 2.82 and 1 at 3.00 Å)", "Cl3": "3 Gd (1 at 2.74 and 2 at 2.75 Å)"}, "lowest_mixture_of_other_formulas": [{"formula": "Gd2NCl3", "space_group": "Pbcn", "share_of_atoms": 0.6, "formation_energy_eV_per_atom": -2.424, "structure_is_from": "the Materials Project"}, {"formula": "GdCl", "space_group": "R-3m", "share_of_atoms": 0.4, "formation_energy_eV_per_atom": -1.781, "structure_is_by_analogy": true}], "energy_above_that_mixture_meV_per_atom": 32}, "structure": {"cell": {"a": 16.868, "b": 3.704, "c": 7.747, "beta": 104.38}, "sites": [["Gd", "4i", 0.1445, 0, 0.0822], ["Gd", "4i", 0.4986, 0, 0.2094], ["N", "2a", 0, 0, 0], ["Cl", "2c", 0, 0, 0.5], ["Cl", "4i", 0.3278, 0, 0.169], ["Cl", "4i", 0.3353, 0, 0.6484]], "relaxed_in": "r²SCAN", "before_relaxation": {"source": "a calculated one from the Open Quantum Materials Database", "space_group": "C2/m", "cell": {"a": 16.98, "b": 3.681, "c": 7.81, "beta": 103.77}, "sites": [["Gd", "4i", 0.1434, 0, 0.0808], ["Gd", "4i", 0.4978, 0, 0.2081], ["N", "2a", 0, 0, 0], ["Cl", "2c", 0, 0, 0.5], ["Cl", "4i", 0.328, 0, 0.1658], ["Cl", "4i", 0.3376, 0, 0.6533]]}}, "notes_on_the_results": {"notes": ["Through its 1 N and 5 Cl, Gd1 shares edges with 8 Gd, and corners with 2 Gd (Gd–N/Cl–Gd 174 to 180°). Through its 2 N and 4 Cl, Gd2 shares edges with 8 Gd, and corners with 5 Gd (Gd–N/Cl–Gd 174 to 180°).", "The relaxed crystal is itself among the listed phases, one from OQMD.", "In its magnetic order, a distortion strains the crystal by up to 0.4% and shifts atoms by up to 0.04 Å, which is averaged out in the structure that is given. Before that averaging, Gd2 has 2 N at 2.43 and 2.50 Å.", "In r²SCAN, a gap as narrow as this crystal's is often half the real one, or less."]}, "run_times": {"relaxation_and_ground_state": ["The learned potential PET-OMat, first guess at the structure, which DFT may not use (10 atoms): 8 s on 4 vCPUs (Intel Xeon).", "r²SCAN single point, 10 runs (10 atoms, spin-polarised): from 20 s (60 k-points) to 50 s (96 k-points, light settings) on 4 vCPUs (Intel Xeon), summing to 6.2 min.", "r²SCAN single point, 24 runs (spin-polarised): from 7 s (20 atoms, 54 k-points, light settings) to 88 s (20 atoms, 96 k-points) on 16 vCPUs, summing to 5.7 min.", "r²SCAN relaxation, 2 runs (spin-polarised): 19 s (10 atoms, 160 k-points, 6 steps) and 23 s (20 atoms, 48 k-points, 5 steps) on 16 vCPUs (AMD EPYC).", "r²SCAN single point with band energies, 2 runs (20 atoms, 96 k-points, spin-polarised): 54 s (bands at 68 k-points) and 1.8 min (bands at 191 k-points) on 16 vCPUs.", "Together these used 2.8 vCPU-hours."]}}